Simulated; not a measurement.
{"formula": "Ba2InGaSe5", "space_group": "Cmc2_1", "property": "effective masses", "method": {"name": "r²SCAN+rVV10 without spin–orbit coupling or phonons, as the bare bands' conductivity masses, averaged over each edge's carriers at 300 K", "program": "The DFT code and BoltzTraP2 26.3.1", "known_error": "In our tests against HSE06 with spin–orbit coupling, r²SCAN's mean masses were 8% off for the electrons of 12 semiconductors and 13% off for the holes of nine, which were mostly too light."}, "notes": ["A carrier's mass is the harmonic mean over directions.", "The distance to the next band is the least at one k-point, among the states within 0.1 eV of the edge.", "Spin–orbit coupling on its heavy atoms can change the masses markedly.", "Coordinates of k are in the reciprocal axes of the conventional cell.", "The remaining notes are on the crystal's structure and ground state.", "The gap in r²SCAN+rVV10 is typically 20 to 30% too narrow, by our tests."], "caution": "Some of these results are doubtful; see the notes after them.", "values": {"electron_mass_mₑ": 0.43, "electron_masses_by_direction_mₑ": {"along a": 0.18, "along c": 0.85, "along b": 4.5}, "electron_density_of_states_mass_mₑ": 0.77, "effective_density_of_conduction_states_at_300_K_per_cm3": 1.7e+19, "conduction_bottom_at": "zone-boundary point k = (0, 1, 0)", "distance_to_the_next_conduction_band_eV": 0.15, "hole_mass_mₑ": 1.2, "hole_masses_by_direction_mₑ": {"along a": 0.65, "along c": 2.0, "along b": 2.6}, "hole_density_of_states_mass_mₑ": 1.4, "effective_density_of_valence_states_at_300_K_per_cm3": 4e+19, "valence_top_at": "Γ", "distance_to_the_next_valence_band_eV": 0.04}, "structure": {"cell": {"a": 4.103, "b": 19.415, "c": 12.878}, "sites": [["Ba", "4a", 0, 0.1162, 0], ["Ba", "4a", 0, 0.1232, 0.3791], ["In", "4a", 0, 0.2212, 0.6605], ["Ga", "4a", 0, 0.4377, 0.2424], ["Se", "4a", 0, 0.0463, 0.6372], ["Se", "4a", 0, 0.286, 0.0206], ["Se", "4a", 0, 0.3163, 0.3013], ["Se", "4a", 0, 0.3539, 0.6884], ["Se", "4a", 0, 0.4965, 0.4033]], "relaxed_in": "r²SCAN+rVV10", "starting_structure": "a calculated one from the Alexandria database"}, "ground_state": {"method": "r²SCAN+rVV10", "program": "dft", "energy_above_hull_meV_per_atom": 30, "magnetic_order": "none"}, "notes_on_the_results": {"notes": ["HSE06 puts the conduction bottom at Γ, so the electrons' masses may differ from these."]}, "run_times": {"this_property": ["r²SCAN+rVV10 single point with band energies, 6 runs (18 atoms, 20 k-points): from 21 s (bands at 28 k-points) to 2.1 min (bands at 320 k-points) on 16 vCPUs (AMD EPYC), summing to 7.5 min.", "BoltzTraP2, band interpolation and Boltzmann transport (18 atoms, 10 bands, 556 irreducible k-points): 17 s on 4 vCPUs (AMD EPYC).", "Together these used 2.0 vCPU-hours."]}}